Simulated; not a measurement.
{"formula": "BaNbO3", "space_group": "Pm-3m", "property": "vacancy", "of": {"defect": "Nb vacancy", "charge": 0}, "method": {"name": "r²SCAN supercell, relaxed in a fixed cell", "program": "dft", "known_error": "In 25 pure metals the vacancy's energy was 0.3 eV from the measured one on average and up to 1.1 eV off; no alloy or metallic compound was checked, and of magnetic compounds only two oxides, whose O vacancies were 0.3 and 0.9 eV too high."}, "notes": ["It is in a supercell of 60 atoms that repeats every 10.0 Å.", "In the compound the chemical potential of Nb is at most its element's, and wherever it is lower, the vacancy costs less by as much."], "values": {"formation_energy_with_its_atom_put_in_its_element_eV": 1.67, "the_same_with_no_atom_moved_eV": 6.27, "element_as": "bcc Nb (space group Im-3m)", "change_of_net_moment_muB": 0.0}, "structure": {"cell": {"a": 4.1}, "sites": [["Ba", "1a", 0, 0, 0], ["Nb", "1b", 0.5, 0.5, 0.5], ["O", "3c", 0, 0.5, 0.5]], "relaxed_in": "r²SCAN", "starting_structure": "a calculated one from the Materials Project"}, "ground_state": {"method": "r²SCAN", "program": "dft", "energy_above_hull_meV_per_atom": 0, "magnetic_order": "none"}, "notes_on_the_results": {"notes": ["Relaxing moves the nearest atoms: 6 O by 0.21 Å outwards on average.", "A learned potential (PET-OMat) gave DFT its first guess, and found no other low minimum by pushing the atoms around this vacancy."]}, "run_times": {"this_property": ["The learned potential PET-OMat, relaxations of a supercell with a vacancy (59 atoms, 1 defect position): 57 s on 16 vCPUs (Intel Xeon).", "r²SCAN relaxation in a fixed cell, 2 runs (3×3×3 k-mesh): 3.0 min (60 atoms, 4 steps) and 4.6 min (59 atoms, 7 steps) on 16 vCPUs (AMD EPYC).", "r²SCAN single point, 4 runs (59 atoms): from 46 s (3×3×3 k-mesh) to 2.1 min (3×3×3 k-mesh, spin-polarised) on 16 vCPUs, summing to 5.6 min.", "r²SCAN single point, 2 runs (5 atoms): 4 s (324 k-points) and 19 s (2,304 k-points) on 4 vCPUs (AMD EPYC).", "Together these used 3.8 vCPU-hours.", "Its runs, timed or not, include those on the perfect crystal, but not any shared ones behind its element's energy."]}}